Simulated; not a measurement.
{"formula": "C9H8N2O", "space_group": "P2_1", "property": "refractive index and optical absorption", "method": {"name": "r²SCAN+rVV10 by independent particles, moved to HSE06's gap, without excitons, local fields, phonons or spin–orbit coupling", "program": "dft", "known_error": "In our tests on three crystals of molecules or rare-gas atoms the refractive index was 6 to 9% too high, partly because their relaxed cells are denser than the measured ones."}, "notes": ["Local fields, which are strong in a molecule or a molecular ion, would lower the index most along its bonds, and can halve the birefringence, though they hardly changed a carbonate's.", "The onsets rest on HSE06's gap, which is too narrow in such crystals, and leave out excitons, which lower a real edge and so take back much of that error, or reverse it. In our two tests, that gap lay 0.3 and 0.4 eV above the measured edge of absorption.", "Coordinates of k are in the reciprocal axes of the conventional cell.", "The remaining notes are on the crystal's structure and ground state.", "In a crystal of molecules, the gap in r²SCAN+rVV10 was typically 35 to 45% narrower than by G₀W₀ in our tests."], "structure": {"cell": {"a": 3.761, "b": 13.458, "c": 6.95, "beta": 97.07}, "sites": [["C", "2a", -0.007, 0, 0.3802], ["C", "2a", 0.0313, 0.3989, 0.5673], ["C", "2a", 0.0536, 0.8241, 0.3122], ["C", "2a", 0.1919, 0.2012, 0.264], ["C", "2a", 0.2234, 0.9333, 0.0891], ["C", "2a", 0.237, 0.1113, 0.1433], ["C", "2a", 0.3576, 0.9497, 0.9112], ["C", "2a", 0.3756, 0.1236, 0.9714], ["C", "2a", 0.434, 0.0429, 0.8516], ["H", "2a", 0.0862, 0.7141, 0.7156], ["H", "2a", 0.0237, 0.7466, 0.3526], ["H", "2a", 0.1403, 0.3841, 0.4334], ["H", "2a", 0.3452, 0.1948, 0.4072], ["H", "2a", 0.286, 0.2642, 0.1861], ["H", "2a", 0.3981, 0.884, 0.8271], ["H", "2a", 0.4547, 0.5545, 0.2835], ["H", "2a", 0.4478, 0.1982, 0.9322], ["O", "2a", 0.1135, 0.5707, 0.531], ["N", "2a", 0.1554, 0.016, 0.2024], ["N", "2a", 0.1705, 0.8396, 0.1412]], "relaxed_in": "r²SCAN+rVV10", "starting_structure": "a measured one from the Crystallography Open Database"}, "values": {"refractive_index_at_long_wavelengths": 1.91, "electronic_permittivity": 3.64, "refractive_index_at_589_nm": 2.01, "refractive_index_at_589_nm_by_polarisation": {"at 30° from a": 1.55, "along b": 2.19, "at 23° from c": 2.22}, "birefringence_at_long_wavelengths": 0.55, "birefringence_at_589_nm": 0.662, "abbe_number": 11, "onset_of_direct_absorption_at_1_per_μm_eV": 3.44, "onset_above_band_gap_eV": 0.04, "onset_of_direct_absorption_at_10_per_μm_eV": 3.47, "direct_absorption_at_589_nm_per_μm": 0, "efficiency_of_an_ideal_solar_cell_0.5_μm_thick_by_direct_absorption_percent": 1.5}, "ground_state": {"method": "r²SCAN+rVV10", "program": "dft", "energy_above_hull_meV_per_atom": 211, "magnetic_order": "none"}, "notes_on_the_results": {"notes": ["Every transition is moved up by 0.67 eV, which makes the least direct gap 3.44 eV, as in HSE06. The band gap in HSE06 is 3.40 eV, and without phonons nothing is absorbed between the two.", "The transition across r²SCAN+rVV10's least direct gap, at a point near k = (0.02, 0, −0.26), is weak: its Kane energy 2|p|²/m is 0.57 eV, as a mean over polarisations. The first transition at that point whose mean Kane energy is 1 eV or more lies 0.56 eV higher. But absorption is strong just above that gap, so the transition across the least direct gap doesn't describe the edge.", "The polarisations' onsets lie close together: their spread, from where one reaches 1 per μm to where all do, is 0.07 eV.", "Up to 10 eV, the mean ε₂, smoothed by 0.1 eV, has 5 peaks, of which the lowest in energy and the most prominent are 5.5 at 4.1 eV, 4.1 at 5.6 eV, 3.2 at 6.1 eV and 2.1 at 7.9 eV."]}, "run_times": {"this_property": ["HSE06 single point with band energies (40 atoms, 30 k-points, bands at 9 k-points): 51 s on 16 vCPUs (Intel Xeon).", "r²SCAN+rVV10 single point with independent-particle optics (40 atoms, 56 k-points, 28-point k-mesh for the optics, 150 bands, k·p interpolation between the k-points): 50 s on 16 vCPUs (Intel Xeon).", "r²SCAN+rVV10 single point with independent-particle optics (40 atoms, 56 k-points, 1 k-point for the optics, 55 empty bands): 45 s on 16 vCPUs (Intel Xeon).", "Together these used 39 vCPU-minutes."]}}